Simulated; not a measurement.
{"formula": "BiP5", "space_group": "P2_1/m", "property": "Seebeck coefficient against doping and temperature", "of": {"carriers": "holes"}, "method": {"name": "Boltzmann equation at a constant relaxation time, on r²SCAN's bands with spin–orbit coupling", "program": "The DFT code and BoltzTraP2 26.3.1", "known_error": "In our tests on six undoped semimetals at 300 K, it had the wrong sign in four, and missed the measured coefficients by 9 to 177 μV/K. In later tests with the DFT code on ScAs and WSi₂, whose bands overlap by over 1 eV, it had the right signs, and missed their small coefficients by up to 7 μV/K. Our only test on a doped crystal whose bands overlap by over 0.1 eV in r²SCAN was Cu₃SbSe₄, which is really a semiconductor, and there it missed measured coefficients by up to 340 μV/K. Our checks add no k-points between the lines that a note describes, so a value can occasionally be off by several times what they show, above all where many bands cross near an edge, as in a supercell."}, "notes": ["Each mass is that of one parabolic band with as many holes and the same conductivity or Seebeck coefficient. Those are of the holes alone, and count the undoped crystal's own among them.", "The values without an axis are for grains of all orientations side by side. In so low a symmetry the axes are the conductivity's principal ones, which are found anew at each doping and temperature.", "While one sign of carrier conducts, the coefficient depends on how the relaxation time changes with energy, and not on its length. The second set of values has scattering in proportion to the density of states, which in doped crystals missed measurements by more, nearly always falling short, and sometimes had the wrong sign. Among undoped semimetals it had the measured sign in CoSi, NbP, NbAs, TaAs and ScAs, but on r²SCAN's bands not in Fe₂VAl.", "Doping only moves the Fermi level in the static crystal's bands, which is crude at 10²¹ per cm³. Phonon drag and polarons are left out, and whether the crystal can be so doped or so heated isn't calculated."], "caution": "Some of these results are doubtful; see the notes after them.", "values": {"net_doping_per_cm3": [1e+18, 1e+19, 1e+20, 1e+21], "seebeck_coefficient_microvolt_per_K": {"300 K": [-11, -9, 5, 18], "600 K": [-8, -7, 11, 38], "900 K": [-3, -1, 14, 53]}, "seebeck_coefficient_with_scattering_by_density_of_states_microvolt_per_K": {"300 K": [10, 12, 31, 9], "600 K": [33, 35, 46, 18], "900 K": [47, 48, 54, 26]}, "seebeck_coefficient_by_axis_microvolt_per_K": {"best conducting": {"300 K": [-28, -27, -8, 19], "600 K": [-30, -28, -8, 39], "900 K": [-26, -24, -7, 54]}, "second": {"300 K": [19, 19, 23, 18], "600 K": [37, 38, 45, 37], "900 K": [51, 51, 58, 53]}, "third": {"300 K": [null, null, null, 15], "600 K": [null, null, null, 31], "900 K": [-61, -59, -40, 46]}}, "conductivity_over_relaxation_time_1e18_per_ohm_m_s": {"300 K": [17, 17, 17, 52], "600 K": [21, 20, 21, 51], "900 K": [25, 25, 25, 51]}, "conductivity_over_relaxation_time_by_axis_1e18_per_ohm_m_s": {"best conducting": {"300 K": [28, 28, 26, 82], "600 K": [35, 35, 34, 82], "900 K": [44, 44, 43, 81]}, "second": {"300 K": [19, 19, 21, 64], "600 K": [22, 22, 23, 64], "900 K": [25, 25, 27, 63]}, "third": {"300 K": [null, null, null, 8.8], "600 K": [null, null, null, 8.7], "900 K": [6.0, 6.0, 5.7, 8.7]}}, "undoped_seebeck_coefficient_microvolt_per_K": {"300 K": -11, "600 K": -8, "900 K": -3}, "undoped_seebeck_coefficient_with_scattering_by_density_of_states_microvolt_per_K": {"300 K": 9, "600 K": 33, "900 K": 47}, "undoped_seebeck_coefficient_by_axis_microvolt_per_K": {"best conducting": {"300 K": -28, "600 K": -30, "900 K": -26}, "second": {"300 K": 19, "600 K": 37, "900 K": 51}, "third": {"300 K": null, "600 K": null, "900 K": -61}}, "undoped_conductivity_over_relaxation_time_1e18_per_ohm_m_s": {"300 K": 17, "600 K": 21, "900 K": 25}, "undoped_conductivity_over_relaxation_time_by_axis_1e18_per_ohm_m_s": {"best conducting": {"300 K": 28, "600 K": 35, "900 K": 44}, "second": {"300 K": 19, "600 K": 21, "900 K": 25}, "third": {"300 K": null, "600 K": null, "900 K": 6.0}}, "undoped_carriers_of_each_sign_per_cm3": {"300 K": 1.2e+20, "600 K": 1.7e+20, "900 K": 2.3e+20}, "fermi_level_below_the_valence_band_top_eV": {"300 K": [0.16, 0.16, 0.18, 0.49], "600 K": [0.16, 0.17, 0.19, 0.48], "900 K": [0.17, 0.18, 0.2, 0.48]}, "conductivity_mass_in_electron_masses": {"300 K": [0.4, 0.4, 0.43, 0.54], "600 K": [0.44, 0.44, 0.45, 0.55], "900 K": [0.47, 0.47, 0.48, 0.56]}, "seebeck_mass_in_electron_masses": {"300 K": [0.71, 0.71, 0.75, 0.61], "600 K": [0.72, 0.72, 0.73, 0.64], "900 K": [0.71, 0.71, 0.71, 0.65]}, "highest_power_factor_over_relaxation_time_1e10_W_per_m_K2_s": {"300 K": 3.2, "600 K": 8.7, "900 K": 15}, "doping_at_that_power_factor_per_cm3": {"300 K": 5e+20, "600 K": 6e+20, "900 K": 9e+20}, "seebeck_coefficient_at_that_power_factor_microvolt_per_K": {"300 K": 34, "600 K": 49, "900 K": 57}, "overlap_of_these_bands_eV": 0.27}, "structure": {"cell": {"a": 5.068, "b": 9.592, "c": 5.591, "beta": 101.73}, "sites": [["Bi", "2e", 0.0215, 0.25, 0.4153], ["P", "2e", 0.3221, 0.25, 0.8982], ["P", "4f", 0.2961, 0.5193, 0.4002], ["P", "4f", 0.37, 0.585, 0.0455]], "relaxed_in": "r²SCAN", "starting_structure": "a calculated one from the Open Quantum Materials Database"}, "ground_state": {"method": "r²SCAN", "program": "dft", "energy_above_hull_meV_per_atom": null, "magnetic_order": "none"}, "notes_on_the_results": {"notes": ["The undoped crystal's own electrons and holes change the coefficient by 10 μV/K or more up to 10²⁰ per cm³ at 300 K, up to 10²⁰ at 600 K and up to 10²⁰ at 900 K, and the second set's often at heavier doping and lower temperature too. Those values, of which some even have their sign reversed, hang on the overlap, and on giving electrons and holes the same relaxation time. r²SCAN can close a real gap. HSE06 gives these bands no gap.", "The bands have an overlap of 0.27 eV, against an overlap of 0.13 eV without spin–orbit coupling. A narrow gap or an overlap can change much with the method, and these results with it.", "Within 0.3 eV of their top, the valence bands have maxima at a point near k = (0.49, 0, −0.21) (2 valleys). Here k is in the reciprocal axes of the conventional cell. Valleys with a barrier of under 15 meV between them count as one. Where two bands cross, the interpolation can make the crossing look like a valley.", "The sums count the calculated bands' states within 1.2 eV of the band edges, with BoltzTraP2's limit on the Fermi function's argument (fd._FD_XMAX) set to 60. For the second set, our script finds the mean squared velocity at each energy in bins of 0.005 meV, on up to eight randomly shifted k-meshes.", "BoltzTraP2 interpolated the bands from 4,085 k-points that symmetry leaves distinct, and misses further points near the edges by about 1 meV. The crystal's lattice planes lie up to 9.6 Å apart, so each k-point near a band edge was put on a line of 16 across the zone, at right angles to those planes. As a check, the sums were repeated with lines of half as many, and with a Fourier series that is smoother from one line to the next, and on a coarser mesh of the interpolated bands, each time with other random shifts. That changes the given tables of Seebeck coefficients and conductivities by 5% or less, with a coefficient's size taken as at least 86 μV/K and at most 500. Any that it changes by over 5%, or doesn't give, is null, as is an axis's coefficient wherever its conductivity is. So is any mass or power factor that rests on one, or itself changes by over 10%, or whose best doping isn't settled.", "If the real crystal has a gap, even HSE06 may leave it too narrow or closed, since the structure was relaxed without one, which can move the bonds that set it.", "The undoped values hang on the overlap, and the coefficient above all on the assumption that electrons and holes have the same relaxation time. At 300, 600 and 900 K the two sets disagree even in its sign, so the bands alone don't settle it.", "The highest power factor is sought among the dopings of 10¹⁷ to 10²¹ per cm³ that give the coefficient the carriers' own sign, and leave the Fermi level within 0.5 eV of the overlap. At 300, 600 and 900 K its coefficient is under 100 μV/K in size, so the carriers' own conduction of heat would leave a poor thermoelectric.", "The remaining notes are on the crystal's structure and ground state.", "The ground state's bands, in r²SCAN, touch or overlap only slightly, and that functional can close a real gap.", "Spin–orbit coupling takes the ground state's density of states at the Fermi level from 0.03 to 0.08 per eV per atom."]}, "run_times": {"this_property": ["r²SCAN+SOC single point with band energies, 4 runs (12 atoms, 180 k-points): from 25 s (bands at 56 k-points) to 88 s (bands at 263 k-points) on 16 vCPUs (Intel Xeon), summing to 3.8 min.", "r²SCAN+SOC single point with band energies, 14 runs (12 atoms, 180 k-points): from 56 s (bands at 237 k-points) to 3.1 min (bands at 238 k-points) on 16 vCPUs (Intel Xeon), summing to 25 min.", "BoltzTraP2, band interpolation and Boltzmann transport, 3 runs (12 atoms, 8 bands, 4,085 irreducible k-points): 3.1 to 4.7 min each on 16 vCPUs (AMD EPYC), summing to 12 min.", "BoltzTraP2, band interpolation and Boltzmann transport (12 atoms, 8 bands, 2,761 irreducible k-points): 3.6 min on 4 vCPUs (AMD EPYC).", "BoltzTraP2, band interpolation and search for valleys (12 atoms, 8 bands, 760 irreducible k-points): 20 s on 4 vCPUs (Intel Xeon).", "Together these used 11 vCPU-hours."]}}